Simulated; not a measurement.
{"material": "amorphous Be₁O₀.₆₁N₀.₂₆ on monolayer WSe₂", "family": "amorphous insulators on monolayer channels", "design": {"channel": "WSe2", "host": "Be", "guest": null, "share": 0.1, "nitrogen": 0.3}, "what": "one periodic stack of amorphous Be₁O₀.₆₁N₀.₂₆ and monolayer WSe₂, with two interfaces", "formula": "Be103W12H8N28O65Se24", "method": "A stack is periodic, with one perfect trigonal prismatic sheet of 12 formula units between the two faces of a film of the insulator. The film was melted and quenched alone by the learned potential PET-MAD, with every mass set to 25 u, and four hydrogens on each face, which extra anions balance (two H₂O in an oxide). Restraints kept it within 21 Å, the anions apart, and each hydrogen on an anion near its face. That potential, with D3's dispersion, laid the sheet on the film and set the stack's height. Then r²SCAN+rVV10 relaxed its atoms for up to about eight steps at Γ, and r²SCAN at one other k-point lined up the sheet and the film's middle by the potentials at their atoms. The insulator's edges are medians over 6 cells of the glass alone, which PET-MAD quenched and r²SCAN relaxed. They are from PBE0 with 1/ε∞ of exact exchange, in one snapshot of PET-MAD's zero-point and 300 K vibrations. The sheet is cut from the 2H crystal, as r²SCAN+rVV10 relaxes that. Its edges are the free sheet's in HSE06, each moved as spin–orbit coupling moves r²SCAN's. The code is our DFT code, but for the crystal, the spin–orbit shifts and the glass's ε∞, which are VASP's.", "check_against_measurements": {"summary": "This method failed its check, against 20 barriers for holes by photoemission on MoS₂ and WS₂ of one or more layers. A change of insulator was 1.31 eV off (root mean square), where 0.5 was allowed and predicting no change gives 1.28. The values were 1.0 eV off, and the worst, one each of TiO₂ and ZnO, 2.5 eV. Three changes of channel on silica were 0.95 eV off, against 0.57. Six conduction edges by internal photoemission were from 0.4 eV too low to 1.4 eV too high. These figures are from before hydrogen was tethered to the anions in the melt. The channel's gap, which the barrier for electrons subtracts, is unchecked, as are the density, the permittivity and the bonds.", "properties": {}}, "caveats": ["The barriers rest on the dipoles of the film's faces, which the potential and the assumed amount of hydrogen set, and the standard errors leave that out. The potential feels no long-range field, and nothing keeps a film unpolarised. So a stack's barriers are for the film's middle, between faces whose own can differ by 2 eV. An insulator that is grown on a sheet may meet it quite differently, and its screening of the sheet's gap isn't included.", "A stack has a gap if r²SCAN gives it over 0.3 eV at its one k-point. The others are averaged in, and the mean is unsound if they are the majority.", "By our own rule, a cell is partly crystallised if its cations' strongest Bragg peak is over half a perfect crystal's. Glassy ones have 0.15 to 0.4 of it, and some lie between.", "The hybrid's gaps of these glasses can miss those of real films by about 2 eV either way. Silica's is 9.9 eV against a measured 8.9 (Afanas'ev and Stesmans, 2000).", "The quick quench leaves defects in some films, such as molecules of water, or silicon with under four anions."], "this_stack": {"electron_barrier_ev": 2.754, "hole_barrier_ev": 2.068, "r2scan_gap_at_one_k_point_ev": 1.769}, "mean_of_all_stacks": {"electron_barrier_ev": 3.007, "hole_barrier_ev": 1.815, "percent_with_a_gap": 100.0}, "partly_crystallised": false, "strongest_bragg_peak_of_the_cations": 0.125, "closest_pair_across_without_hydrogen": {"atoms": "Se–Be", "angstrom": 2.72}, "hydrogens_on_no_anion": 0, "oxygens_with_two_or_more_hydrogens": 0, "quench_ps": 15.3, "structure_from_learned_potential": {"lattice_angstrom": [[11.424, 0.0, 0.0], [-5.712, 9.894, 0.0], [0.0, 0.0, 24.371]], "sites_fractional": [["W", 0.1439, 0.6519, 0.0565], ["Se", 0.8089, 0.3175, 0.9888], ["Se", 0.8101, 0.319, 0.1249], ["W", 0.3074, 0.9814, 0.0579], ["Se", 0.9761, 0.6511, 0.9879], ["Se", 0.9759, 0.6524, 0.1233], ["W", 0.1419, 0.1515, 0.0564], ["Se", 0.8096, 0.8181, 0.988], ["Se", 0.8097, 0.8188, 0.1246], ["W", 0.3092, 0.4845, 0.0563], ["Se", 0.9759, 0.1517, 0.9877], ["Se", 0.9751, 0.1512, 0.1243], ["W", 0.4763, 0.8187, 0.0561], ["Se", 0.1428, 0.4846, 0.988], ["Se", 0.143, 0.485, 0.1248], ["W", 0.4756, 0.3182, 0.0577], ["Se", 0.1432, 0.9846, 0.988], ["Se", 0.1411, 0.9839, 0.124], ["W", 0.6433, 0.6516, 0.0561], ["Se", 0.3098, 0.3175, 0.9885], ["Se", 0.3084, 0.3177, 0.125], ["W", 0.8091, 0.985, 0.056], ["Se", 0.4763, 0.6513, 0.9878], ["Se", 0.4769, 0.6519, 0.1234], ["W", 0.6426, 0.1507, 0.0574], ["Se", 0.3092, 0.8182, 0.9881], ["Se", 0.31, 0.8164, 0.1254], ["W", 0.8087, 0.4847, 0.0565], ["Se", 0.4718, 0.1474, 0.9917], ["Se", 0.4753, 0.1506, 0.126], ["W", 0.9754, 0.8184, 0.056], ["Se", 0.6418, 0.4831, 0.9885], ["Se", 0.6435, 0.4861, 0.1252], ["W", 0.9764, 0.3182, 0.0564], ["Se", 0.6426, 0.9858, 0.9878], ["Se", 0.6427, 0.984, 0.1251], ["Be", 0.8333, 0.1121, 0.5227], ["N", 0.1548, 0.7722, 0.3336], ["Be", 0.0688, 0.4765, 0.6266], ["Be", 0.4592, 0.5153, 0.3984], ["N", 0.7103, 0.4472, 0.7421], ["O", 0.837, 0.1016, 0.3653], ["O", 0.7929, 0.5595, 0.3497], ["Be", 0.4936, 0.5957, 0.6845], ["O", 0.3458, 0.3352, 0.2832], ["N", 0.3936, 0.6128, 0.2581], ["O", 0.5694, 0.9662, 0.5304], ["N", 0.3217, 0.1659, 0.3722], ["Be", 0.2351, 0.6709, 0.4702], ["O", 0.5012, 0.5857, 0.3389], ["Be", 0.2675, 0.2402, 0.3327], ["Be", 0.5841, 0.7386, 0.6069], ["O", 0.3872, 0.7927, 0.4736], ["N", 0.4442, 0.2369, 0.5566], ["O", 0.2336, 0.1085, 0.6433], ["Be", 0.876, 0.8127, 0.6493], ["O", 0.5512, 0.9705, 0.7221], ["O", 0.3126, 0.7953, 0.6927], ["Be", 0.915, 0.9781, 0.4602], ["O", 0.5945, 0.7619, 0.7697], ["O", 0.7554, 0.2179, 0.425], ["O", 0.3363, 0.7844, 0.5817], ["O", 0.9767, 0.5603, 0.7951], ["Be", 0.2325, 0.8514, 0.7283], ["Be", 0.5677, 0.3487, 0.5948], ["Be", 0.0424, 0.9044, 0.7393], ["O", 0.6776, 0.4927, 0.5755], ["Be", 0.9044, 0.0251, 0.7187], ["Be", 0.8494, 0.2223, 0.7739], ["O", 0.8746, 0.3667, 0.3302], ["N", 0.1095, 0.7553, 0.6165], ["O", 0.2176, 0.577, 0.8165], ["Be", 0.2582, 0.8911, 0.3698], ["O", 0.15, 0.5505, 0.3114], ["O", 0.3703, 0.4329, 0.5111], ["Be", 0.3775, 0.0683, 0.4087], ["O", 0.5246, 0.0541, 0.8257], ["Be", 0.1043, 0.1499, 0.7904], ["O", 0.9233, 0.477, 0.601], ["Be", 0.4206, 0.9531, 0.687], ["Be", 0.3338, 0.0899, 0.5026], ["O", 0.7664, 0.2255, 0.7238], ["Be", 0.8575, 0.8047, 0.8611], ["O", 0.5918, 0.2439, 0.89], ["Be", 0.5051, 0.9647, 0.4726], ["O", 0.0347, 0.3611, 0.3929], ["Be", 0.104, 0.8872, 0.5878], ["Be", 0.3379, 0.6456, 0.5897], ["Be", 0.7895, 0.6188, 0.2912], ["Be", 0.135, 0.6659, 0.2837], ["Be", 0.0274, 0.4374, 0.3383], ["O", 0.7371, 0.7531, 0.3877], ["N", 0.9506, 0.142, 0.7762], ["O", 0.7009, 0.7372, 0.8607], ["Be", 0.0125, 0.7109, 0.7911], ["O", 0.2013, 0.5164, 0.4786], ["N", 0.012, 0.8534, 0.2484], ["Be", 0.0715, 0.4776, 0.4415], ["Be", 0.5816, 0.1656, 0.6327], ["Be", 0.694, 0.0823, 0.6925], ["N", 0.6459, 0.3238, 0.6473], ["O", 0.1249, 0.1429, 0.2304], ["Be", 0.7453, 0.0613, 0.4223], ["Be", 0.3671, 0.288, 0.4173], ["Be", 0.2201, 0.8065, 0.5631], ["O", 0.5836, 0.9415, 0.417], ["Be", 0.9984, 0.6019, 0.5016], ["Be", 0.7696, 0.9861, 0.3217], ["Be", 0.6603, 0.8275, 0.823], ["O", 0.9326, 0.9633, 0.8601], ["Be", 0.4602, 0.7018, 0.3182], ["Be", 0.6602, 0.6911, 0.441], ["N", 0.2279, 0.5745, 0.6395], ["O", 0.7174, 0.9782, 0.8365], ["Be", 0.3349, 0.0862, 0.5933], ["O", 0.9686, 0.7798, 0.8364], ["Be", 0.4869, 0.1609, 0.8443], ["O", 0.4108, 0.9965, 0.3544], ["N", 0.0985, 0.4263, 0.7371], ["O", 0.1479, 0.7212, 0.5053], ["Be", 0.1259, 0.0038, 0.2343], ["Be", 0.2786, 0.1967, 0.2478], ["Be", 0.9579, 0.6424, 0.5962], ["O", 0.4273, 0.0629, 0.6408], ["Be", 0.2902, 0.0809, 0.781], ["Be", 0.4547, 0.8113, 0.5376], ["Be", 0.2268, 0.6695, 0.3579], ["Be", 0.8179, 0.3258, 0.4799], ["Be", 0.8417, 0.4778, 0.3144], ["O", 0.1375, 0.628, 0.4123], ["N", 0.0751, 0.7828, 0.7333], ["Be", 0.9737, 0.0783, 0.3655], ["O", 0.5089, 0.4129, 0.4161], ["O", 0.1449, 0.7364, 0.2309], ["Be", 0.7185, 0.3267, 0.7076], ["O", 0.5235, 0.7472, 0.6653], ["Be", 0.1635, 0.8668, 0.2707], ["N", 0.3488, 0.0086, 0.7402], ["Be", 0.4791, 0.0108, 0.7673], ["Be", 0.4966, 0.6014, 0.7708], ["Be", 0.8552, 0.8807, 0.5643], ["Be", 0.0403, 0.9387, 0.8311], ["Be", 0.1434, 0.3247, 0.3791], ["Be", 0.6324, 0.4542, 0.7979], ["Be", 0.351, 0.087, 0.3197], ["N", 0.6094, 0.8694, 0.3132], ["O", 0.1075, 0.2128, 0.3341], ["Be", 0.7814, 0.4663, 0.6228], ["N", 0.2752, 0.0531, 0.2628], ["Be", 0.0744, 0.2643, 0.6444], ["N", 0.5927, 0.5408, 0.6734], ["Be", 0.8254, 0.4884, 0.7898], ["O", 0.7324, 0.7627, 0.6056], ["Be", 0.8733, 0.0396, 0.8289], ["O", 0.2216, 0.3348, 0.6621], ["Be", 0.1952, 0.0851, 0.421], ["N", 0.0278, 0.0183, 0.412], ["Be", 0.1956, 0.8736, 0.4877], ["Be", 0.5377, 0.2303, 0.5081], ["Be", 0.5591, 0.3864, 0.6921], ["Be", 0.0183, 0.7237, 0.6738], ["Be", 0.8993, 0.3334, 0.579], ["Be", 0.886, 0.8568, 0.2718], ["O", 0.7478, 0.7255, 0.2826], ["Be", 0.2491, 0.4834, 0.7745], ["Be", 0.3795, 0.3336, 0.8019], ["O", 0.0092, 0.3262, 0.6111], ["Be", 0.8043, 0.6567, 0.3977], ["Be", 0.5045, 0.9088, 0.3577], ["Be", 0.3585, 0.6797, 0.6894], ["O", 0.9149, 0.8907, 0.711], ["Be", 0.4702, 0.7689, 0.4275], ["N", 0.7246, 0.6038, 0.4653], ["O", 0.5044, 0.646, 0.4452], ["N", 0.9857, 0.9135, 0.6029], ["Be", 0.412, 0.4907, 0.2887], ["Be", 0.878, 0.7318, 0.483], ["O", 0.7362, 0.4565, 0.8418], ["N", 0.2399, 0.9623, 0.5449], ["N", 0.132, 0.0303, 0.7827], ["Be", 0.6614, 0.7256, 0.3321], ["O", 0.9926, 0.1138, 0.6595], ["N", 0.2212, 0.3175, 0.8013], ["O", 0.2842, 0.3883, 0.407], ["N", 0.4788, 0.6844, 0.5586], ["Be", 0.0749, 0.2969, 0.766], ["Be", 0.7289, 0.3229, 0.8571], ["N", 0.212, 0.9366, 0.4269], ["O", 0.8741, 0.8602, 0.5009], ["Be", 0.0514, 0.8936, 0.4129], ["O", 0.4105, 0.2689, 0.7045], ["Be", 0.0836, 0.5241, 0.78], ["Be", 0.3597, 0.1129, 0.6888], ["Be", 0.2933, 0.2571, 0.6693], ["O", 0.8392, 0.0576, 0.4679], ["O", 0.6682, 0.3439, 0.4775], ["N", 0.3709, 0.5621, 0.7285], ["Be", 0.4653, 0.5894, 0.5108], ["N", 0.477, 0.1027, 0.4642], ["O", 0.5114, 0.4827, 0.8023], ["Be", 0.9945, 0.7092, 0.2314], ["Be", 0.6083, 0.8556, 0.715], ["O", 0.3885, 0.7413, 0.3664], ["Be", 0.7376, 0.5695, 0.6993], ["O", 0.7854, 0.237, 0.8311], ["Be", 0.2731, 0.4389, 0.4682], ["O", 0.759, 0.9837, 0.6913], ["Be", 0.2271, 0.4661, 0.6888], ["O", 0.9086, 0.6475, 0.5325], ["N", 0.8682, 0.5586, 0.2551], ["O", 0.9614, 0.7381, 0.4215], ["Be", 0.8441, 0.0391, 0.6362], ["Be", 0.7528, 0.5543, 0.5225], ["O", 0.9462, 0.4655, 0.4741], ["Be", 0.8623, 0.2586, 0.3754], ["Be", 0.0383, 0.1282, 0.2787], ["Be", 0.6224, 0.21, 0.4396], ["Be", 0.6994, 0.6122, 0.6213], ["Be", 0.0676, 0.708, 0.3904], ["O", 0.286, 0.191, 0.4732], ["Be", 0.0742, 0.0437, 0.6364], ["O", 0.9007, 0.9983, 0.2942], ["O", 0.3947, 0.2062, 0.8182], ["N", 0.8554, 0.6381, 0.6516], ["Be", 0.2316, 0.7248, 0.6368], ["Be", 0.6708, 0.0826, 0.8363], ["O", 0.6668, 0.0986, 0.6292], ["O", 0.8045, 0.0165, 0.5751], ["O", 0.8201, 0.2411, 0.5314], ["Be", 0.6367, 0.4516, 0.4464], ["Be", 0.6637, 0.0224, 0.5781], ["Be", 0.3634, 0.2989, 0.5199], ["H", 0.8328, 0.493, 0.2231], ["H", 0.4496, 0.6533, 0.2236], ["H", 0.6015, 0.8734, 0.2715], ["H", 0.2974, 0.5854, 0.2476], ["H", 0.6459, 0.641, 0.8546], ["H", 0.2039, 0.3249, 0.8422], ["H", 0.5788, 0.3132, 0.9064], ["H", 0.2255, 0.5959, 0.855]]}, "structure_after_r2scan": {"lattice_angstrom": [[11.424, 0.0, 0.0], [-5.712, 9.894, 0.0], [0.0, 0.0, 24.371]], "sites_fractional": [["W", 0.1344, 0.6472, 0.0553], ["Se", 0.8002, 0.3133, 0.9873], ["Se", 0.8, 0.3137, 0.124], ["W", 0.2973, 0.9766, 0.0568], ["Se", 0.9665, 0.6467, 0.9867], ["Se", 0.9666, 0.6476, 0.1226], ["W", 0.1329, 0.1471, 0.0552], ["Se", 0.8009, 0.8141, 0.9864], ["Se", 0.7992, 0.8138, 0.1237], ["W", 0.2992, 0.4796, 0.0547], ["Se", 0.967, 0.1478, 0.9863], ["Se", 0.9655, 0.1464, 0.1235], ["W", 0.4665, 0.8146, 0.0542], ["Se", 0.133, 0.4803, 0.9864], ["Se", 0.1337, 0.4805, 0.1241], ["W", 0.4654, 0.3129, 0.0559], ["Se", 0.1335, 0.9799, 0.9868], ["Se", 0.1316, 0.9798, 0.1236], ["W", 0.6342, 0.647, 0.0543], ["Se", 0.2998, 0.3129, 0.9865], ["Se", 0.2993, 0.3137, 0.1239], ["W", 0.7997, 0.9804, 0.0545], ["Se", 0.4663, 0.6467, 0.9859], ["Se", 0.4678, 0.6478, 0.1217], ["W", 0.6327, 0.1465, 0.0557], ["Se", 0.2987, 0.8135, 0.9863], ["Se", 0.3011, 0.8116, 0.1246], ["W", 0.799, 0.4797, 0.0552], ["Se", 0.4605, 0.1412, 0.9898], ["Se", 0.4655, 0.1458, 0.1249], ["W", 0.9659, 0.814, 0.0551], ["Se", 0.6322, 0.4787, 0.9866], ["Se", 0.6329, 0.4809, 0.1239], ["W", 0.967, 0.314, 0.0553], ["Se", 0.6333, 0.9819, 0.9859], ["Se", 0.633, 0.9794, 0.1235], ["Be", 0.8345, 0.1139, 0.523], ["N", 0.1569, 0.7726, 0.3326], ["Be", 0.0731, 0.4786, 0.6257], ["Be", 0.4617, 0.5165, 0.3983], ["N", 0.7104, 0.4473, 0.7427], ["O", 0.8385, 0.1022, 0.365], ["O", 0.7917, 0.5594, 0.349], ["Be", 0.495, 0.5959, 0.6849], ["O", 0.3471, 0.3349, 0.2829], ["N", 0.3961, 0.6141, 0.2579], ["O", 0.5703, 0.9683, 0.5307], ["N", 0.3257, 0.1675, 0.372], ["Be", 0.2365, 0.6715, 0.4707], ["O", 0.5021, 0.5857, 0.3387], ["Be", 0.2693, 0.2402, 0.3329], ["Be", 0.5864, 0.7398, 0.6073], ["O", 0.3884, 0.7936, 0.4737], ["N", 0.4472, 0.2373, 0.5568], ["O", 0.2345, 0.1084, 0.6439], ["Be", 0.8798, 0.8142, 0.6501], ["O", 0.5527, 0.9711, 0.723], ["O", 0.3151, 0.7968, 0.6929], ["Be", 0.9174, 0.9805, 0.4603], ["O", 0.597, 0.7628, 0.7695], ["O", 0.7571, 0.2189, 0.4248], ["O", 0.3385, 0.7854, 0.582], ["O", 0.9763, 0.559, 0.7964], ["Be", 0.2347, 0.8515, 0.729], ["Be", 0.5706, 0.3507, 0.5953], ["Be", 0.0437, 0.9039, 0.7414], ["O", 0.68, 0.495, 0.5762], ["Be", 0.9068, 0.0262, 0.7192], ["Be", 0.8529, 0.2242, 0.7748], ["O", 0.8752, 0.3675, 0.3301], ["N", 0.1121, 0.7567, 0.6171], ["O", 0.2193, 0.5785, 0.8167], ["Be", 0.2593, 0.8912, 0.3692], ["O", 0.1517, 0.5501, 0.3112], ["O", 0.3718, 0.4338, 0.5108], ["Be", 0.3798, 0.0686, 0.4089], ["O", 0.5273, 0.0562, 0.8267], ["Be", 0.1062, 0.1501, 0.7925], ["O", 0.9259, 0.4786, 0.6013], ["Be", 0.4231, 0.9543, 0.6878], ["Be", 0.3384, 0.0933, 0.5038], ["O", 0.7681, 0.2254, 0.7249], ["Be", 0.8571, 0.8045, 0.8613], ["O", 0.5941, 0.2453, 0.8918], ["Be", 0.5073, 0.967, 0.4727], ["O", 0.0353, 0.3609, 0.3929], ["Be", 0.1062, 0.8892, 0.5881], ["Be", 0.3412, 0.6471, 0.5904], ["Be", 0.7873, 0.6179, 0.2901], ["Be", 0.1382, 0.6655, 0.2832], ["Be", 0.0285, 0.4368, 0.3378], ["O", 0.7382, 0.7542, 0.3873], ["N", 0.9536, 0.1423, 0.7769], ["O", 0.7007, 0.7371, 0.8608], ["Be", 0.0126, 0.7096, 0.7923], ["O", 0.2026, 0.5166, 0.4784], ["N", 0.0117, 0.8529, 0.2475], ["Be", 0.0725, 0.4785, 0.4412], ["Be", 0.5835, 0.1669, 0.6333], ["Be", 0.6953, 0.0825, 0.6933], ["N", 0.6491, 0.3252, 0.6476], ["O", 0.1253, 0.1423, 0.2299], ["Be", 0.7468, 0.0622, 0.4223], ["Be", 0.3705, 0.2881, 0.4177], ["Be", 0.2225, 0.8079, 0.5635], ["O", 0.5858, 0.9426, 0.417], ["Be", 0.9999, 0.6036, 0.5019], ["Be", 0.7706, 0.9863, 0.3217], ["Be", 0.6613, 0.828, 0.8231], ["O", 0.9327, 0.9628, 0.8611], ["Be", 0.4606, 0.7027, 0.3183], ["Be", 0.6625, 0.6933, 0.4409], ["N", 0.2309, 0.576, 0.6401], ["O", 0.719, 0.979, 0.8361], ["Be", 0.3366, 0.0865, 0.594], ["O", 0.9674, 0.7785, 0.837], ["Be", 0.4899, 0.1624, 0.8459], ["O", 0.4124, 0.9972, 0.3543], ["N", 0.0991, 0.4265, 0.7378], ["O", 0.1498, 0.7219, 0.5056], ["Be", 0.1259, 0.0039, 0.2355], ["Be", 0.2782, 0.1968, 0.2478], ["Be", 0.9603, 0.6448, 0.5965], ["O", 0.4294, 0.0641, 0.6418], ["Be", 0.2929, 0.0816, 0.7825], ["Be", 0.4566, 0.8127, 0.5378], ["Be", 0.2275, 0.6691, 0.3577], ["Be", 0.8187, 0.3274, 0.4799], ["Be", 0.8405, 0.4769, 0.3137], ["O", 0.1381, 0.6286, 0.4119], ["N", 0.0772, 0.7824, 0.7347], ["Be", 0.976, 0.0794, 0.3653], ["O", 0.5113, 0.414, 0.4159], ["O", 0.1428, 0.7334, 0.2302], ["Be", 0.7214, 0.3276, 0.7079], ["O", 0.5248, 0.748, 0.6656], ["Be", 0.1636, 0.8649, 0.2705], ["N", 0.3508, 0.0097, 0.7411], ["Be", 0.4811, 0.0112, 0.7684], ["Be", 0.499, 0.6023, 0.771], ["Be", 0.8572, 0.8803, 0.5642], ["Be", 0.0408, 0.9379, 0.8325], ["Be", 0.1441, 0.3244, 0.379], ["Be", 0.6331, 0.4542, 0.7987], ["Be", 0.3539, 0.0877, 0.3196], ["N", 0.6098, 0.8691, 0.3132], ["O", 0.1087, 0.213, 0.3336], ["Be", 0.7853, 0.4686, 0.6236], ["N", 0.2751, 0.0527, 0.2631], ["Be", 0.0768, 0.2658, 0.6441], ["N", 0.5947, 0.542, 0.674], ["Be", 0.825, 0.4857, 0.7905], ["O", 0.7345, 0.7638, 0.6059], ["Be", 0.875, 0.0397, 0.8295], ["O", 0.2231, 0.3351, 0.6628], ["Be", 0.1979, 0.0856, 0.4207], ["N", 0.0304, 0.0203, 0.412], ["Be", 0.1994, 0.8753, 0.4876], ["Be", 0.542, 0.2304, 0.5087], ["Be", 0.5611, 0.3877, 0.6933], ["Be", 0.0209, 0.7237, 0.6749], ["Be", 0.9015, 0.3351, 0.5789], ["Be", 0.8853, 0.8571, 0.2709], ["O", 0.7472, 0.7256, 0.2816], ["Be", 0.2501, 0.4835, 0.775], ["Be", 0.381, 0.3352, 0.8039], ["O", 0.0132, 0.3279, 0.6096], ["Be", 0.8063, 0.6586, 0.3967], ["Be", 0.5058, 0.91, 0.3577], ["Be", 0.3614, 0.6814, 0.6899], ["O", 0.9189, 0.8929, 0.7117], ["Be", 0.4711, 0.7691, 0.4277], ["N", 0.7259, 0.6052, 0.4656], ["O", 0.5063, 0.6473, 0.4449], ["N", 0.9874, 0.9151, 0.603], ["Be", 0.4126, 0.4904, 0.2885], ["Be", 0.8795, 0.7335, 0.4829], ["O", 0.7362, 0.4551, 0.8426], ["N", 0.2429, 0.9635, 0.5451], ["N", 0.1345, 0.0303, 0.7849], ["Be", 0.6624, 0.7259, 0.3318], ["O", 0.9942, 0.1158, 0.6598], ["N", 0.2234, 0.319, 0.8023], ["O", 0.285, 0.3885, 0.4067], ["N", 0.4813, 0.6856, 0.5586], ["Be", 0.0767, 0.296, 0.7653], ["Be", 0.732, 0.3233, 0.859], ["N", 0.2136, 0.9365, 0.4266], ["O", 0.8751, 0.8614, 0.5006], ["Be", 0.0528, 0.8945, 0.4138], ["O", 0.4124, 0.2694, 0.7048], ["Be", 0.0842, 0.5246, 0.7805], ["Be", 0.362, 0.1139, 0.6896], ["Be", 0.295, 0.2574, 0.6696], ["O", 0.8424, 0.0609, 0.468], ["O", 0.6701, 0.3446, 0.4771], ["N", 0.3723, 0.5625, 0.7292], ["Be", 0.4671, 0.5904, 0.5104], ["N", 0.479, 0.1034, 0.4641], ["O", 0.5134, 0.4843, 0.8034], ["Be", 0.9932, 0.7071, 0.2317], ["Be", 0.6102, 0.8559, 0.7152], ["O", 0.389, 0.741, 0.3667], ["Be", 0.7397, 0.5707, 0.7], ["O", 0.789, 0.2382, 0.8325], ["Be", 0.2733, 0.4381, 0.4682], ["O", 0.7611, 0.9845, 0.6917], ["Be", 0.2296, 0.4672, 0.6893], ["O", 0.9109, 0.65, 0.5328], ["N", 0.8657, 0.557, 0.2542], ["O", 0.9623, 0.739, 0.4211], ["Be", 0.8459, 0.0397, 0.6362], ["Be", 0.7544, 0.5578, 0.5234], ["O", 0.9475, 0.4671, 0.4742], ["Be", 0.8636, 0.2597, 0.3754], ["Be", 0.0385, 0.1298, 0.278], ["Be", 0.6238, 0.2115, 0.4389], ["Be", 0.7013, 0.6141, 0.622], ["Be", 0.0696, 0.7099, 0.39], ["O", 0.2898, 0.1918, 0.4731], ["Be", 0.0752, 0.0445, 0.6373], ["O", 0.9013, 0.9986, 0.2936], ["O", 0.3985, 0.2084, 0.8193], ["N", 0.8578, 0.6394, 0.6522], ["Be", 0.2342, 0.7259, 0.6371], ["Be", 0.6732, 0.084, 0.8369], ["O", 0.668, 0.0991, 0.63], ["O", 0.8056, 0.0185, 0.5752], ["O", 0.8192, 0.2421, 0.5317], ["Be", 0.6384, 0.4529, 0.4467], ["Be", 0.665, 0.0242, 0.5784], ["Be", 0.3663, 0.3002, 0.5198], ["H", 0.8322, 0.4924, 0.2219], ["H", 0.4603, 0.6577, 0.2258], ["H", 0.6025, 0.874, 0.2714], ["H", 0.303, 0.5896, 0.244], ["H", 0.6454, 0.6408, 0.854], ["H", 0.2035, 0.3271, 0.8428], ["H", 0.5816, 0.3173, 0.906], ["H", 0.2309, 0.6011, 0.8548]]}, "definitions": "The barrier for holes is the channel's valence edge less the insulator's, and that for electrons is the insulator's conduction edge less the channel's. By our own rule, the glass's valence edge passes over one filled level for every 20 anions, which in oxides usually puts it 0.2 to 0.7 eV under the highest, and with nitrogen can put it further. Its conduction edge passes over up to as many empty levels that are spread over fewer than ten atoms.", "run_times": ["r²SCAN and HSE06 on the channel in our DFT code, 2 runs (3 to 12 atoms): 24 to 45 s each on 16 vCPUs (AMD EPYC, Intel Xeon).", "melt, quench and vibrations of the glass with PET-MAD, 6 runs (161 atoms): 1,662 to 3,516 s each on 4 vCPUs (AMD EPYC, Intel Xeon).", "r²SCAN relaxation of the glass in our DFT code, 6 runs (161 atoms): 75 to 212 s each on 16 vCPUs (AMD EPYC).", "levels of the glass in our DFT code, once with HSE06 and twice with dielectric-dependent PBE0, 6 runs (161 atoms): 147 to 275 s each on 16 vCPUs (AMD EPYC).", "melt and quench of the film with PET-MAD, 16 runs (204 atoms): 2,471 to 4,709 s each on 4 vCPUs (AMD EPYC, Intel Xeon).", "relaxation of the sheet on the film with PET-MAD and D3, 16 runs (240 atoms): 630 to 1,949 s each on 4 vCPUs (AMD EPYC, Intel Xeon).", "r²SCAN+rVV10 relaxation of the stack in our DFT code, 16 runs (240 atoms): 73 to 220 s each on 16 vCPUs (AMD EPYC, Intel Xeon)."]}